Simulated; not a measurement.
{"material": "amorphous PTaO₅ on monolayer WSe₂", "family": "amorphous insulators on monolayer channels", "design": {"channel": "WSe2", "host": "P", "guest": "Ta", "share": 0.5, "nitrogen": 0}, "what": "one periodic stack of amorphous PTaO₅ and monolayer WSe₂, with two interfaces", "formula": "Ta18W12H8O94P18Se24", "method": "A stack is periodic, with one perfect trigonal prismatic sheet of 12 formula units between the two faces of a film of the insulator. The film was melted and quenched alone by the learned potential PET-MAD, with every mass set to 25 u, and four hydrogens on each face, which extra anions balance (two H₂O in an oxide). Restraints kept it within 21 Å, the anions apart, and each hydrogen on an anion near its face. That potential, with D3's dispersion, laid the sheet on the film and set the stack's height. Then r²SCAN+rVV10 relaxed its atoms for up to about eight steps at Γ, and r²SCAN at one other k-point lined up the sheet and the film's middle by the potentials at their atoms. The insulator's edges are medians over 6 cells of the glass alone, which PET-MAD quenched and r²SCAN relaxed. They are from PBE0 with 1/ε∞ of exact exchange, in one snapshot of PET-MAD's zero-point and 300 K vibrations. The sheet is cut from the 2H crystal, as r²SCAN+rVV10 relaxes that. Its edges are the free sheet's in HSE06, each moved as spin–orbit coupling moves r²SCAN's. The code is our DFT code, but for the crystal, the spin–orbit shifts and the glass's ε∞, which are VASP's.", "check_against_measurements": {"summary": "This method failed its check, against 20 barriers for holes by photoemission on MoS₂ and WS₂ of one or more layers. A change of insulator was 1.31 eV off (root mean square), where 0.5 was allowed and predicting no change gives 1.28. The values were 1.0 eV off, and the worst, one each of TiO₂ and ZnO, 2.5 eV. Three changes of channel on silica were 0.95 eV off, against 0.57. Six conduction edges by internal photoemission were from 0.4 eV too low to 1.4 eV too high. These figures are from before hydrogen was tethered to the anions in the melt. The channel's gap, which the barrier for electrons subtracts, is unchecked, as are the density, the permittivity and the bonds.", "properties": {}}, "caveats": ["The barriers rest on the dipoles of the film's faces, which the potential and the assumed amount of hydrogen set, and the standard errors leave that out. The potential feels no long-range field, and nothing keeps a film unpolarised. So a stack's barriers are for the film's middle, between faces whose own can differ by 2 eV. An insulator that is grown on a sheet may meet it quite differently, and its screening of the sheet's gap isn't included.", "A stack has a gap if r²SCAN gives it over 0.3 eV at its one k-point. The others are averaged in, and the mean is unsound if they are the majority.", "By our own rule, a cell is partly crystallised if its cations' strongest Bragg peak is over half a perfect crystal's. Glassy ones have 0.15 to 0.4 of it, and some lie between.", "The hybrid's gaps of these glasses can miss those of real films by about 2 eV either way. Silica's is 9.9 eV against a measured 8.9 (Afanas'ev and Stesmans, 2000).", "The quick quench leaves defects in some films, such as molecules of water, or silicon with under four anions."], "this_stack": {"electron_barrier_ev": 0.484, "hole_barrier_ev": 4.148, "r2scan_gap_at_one_k_point_ev": 1.298}, "mean_of_all_stacks": {"electron_barrier_ev": 0.126, "hole_barrier_ev": 4.515, "percent_with_a_gap": 87.5}, "partly_crystallised": false, "strongest_bragg_peak_of_the_cations": 0.255, "closest_pair_across_without_hydrogen": {"atoms": "Se–O", "angstrom": 2.91}, "hydrogens_on_no_anion": 0, "quench_ps": 14.4, "structure_from_learned_potential": {"lattice_angstrom": [[11.424, 0.0, 0.0], [-5.712, 9.894, 0.0], [0.0, 0.0, 27.846]], "sites_fractional": [["W", 0.172, 0.6667, 0.0621], ["Se", 0.8378, 0.3312, 0.003], ["Se", 0.8399, 0.3342, 0.1226], ["W", 0.3381, 0.9991, 0.0629], ["Se", 0.0049, 0.6667, 0.0026], ["Se", 0.0051, 0.6655, 0.1221], ["W", 0.1716, 0.1656, 0.0629], ["Se", 0.8387, 0.8332, 0.0032], ["Se", 0.8373, 0.8304, 0.1229], ["W", 0.3386, 0.4995, 0.0617], ["Se", 0.0048, 0.1651, 0.0034], ["Se", 0.0062, 0.167, 0.1229], ["W", 0.5036, 0.8321, 0.0627], ["Se", 0.1713, 0.499, 0.0024], ["Se", 0.1731, 0.5002, 0.1212], ["W", 0.5054, 0.332, 0.0625], ["Se", 0.1716, 0.9993, 0.003], ["Se", 0.1714, 0.9991, 0.1226], ["W", 0.672, 0.6657, 0.0624], ["Se", 0.3383, 0.3313, 0.0029], ["Se", 0.3394, 0.3341, 0.122], ["W", 0.8403, 0.999, 0.0637], ["Se", 0.5058, 0.6667, 0.0024], ["Se", 0.5043, 0.6659, 0.121], ["W", 0.6719, 0.167, 0.0636], ["Se", 0.3389, 0.8337, 0.0026], ["Se", 0.3378, 0.8323, 0.1224], ["W", 0.8387, 0.499, 0.0621], ["Se", 0.5058, 0.1651, 0.0033], ["Se", 0.5045, 0.166, 0.1229], ["W", 0.0048, 0.8327, 0.0628], ["Se", 0.6717, 0.4988, 0.0025], ["Se", 0.6727, 0.4989, 0.1215], ["W", 0.0052, 0.3324, 0.0626], ["Se", 0.6736, 1.0, 0.0055], ["Se", 0.6712, 0.9986, 0.1229], ["O", 0.1802, 0.1819, 0.515], ["O", 0.3912, 0.0316, 0.8083], ["P", 0.7583, 0.9169, 0.732], ["O", 0.0182, 0.9384, 0.3331], ["Ta", 0.5068, 0.0652, 0.4925], ["O", 0.5471, 0.2379, 0.7461], ["O", 0.3704, 0.6656, 0.4152], ["O", 0.5043, 0.2812, 0.8479], ["O", 0.7273, 0.8051, 0.6938], ["O", 0.4153, 0.4422, 0.8848], ["P", 0.0397, 0.8496, 0.5318], ["O", 0.217, 0.5698, 0.3431], ["O", 0.0002, 0.3945, 0.5527], ["O", 0.658, 0.8124, 0.5362], ["P", 0.3146, 0.7429, 0.4515], ["P", 0.7494, 0.7677, 0.6404], ["O", 0.9193, 0.5015, 0.6144], ["O", 0.2438, 0.4406, 0.5106], ["Ta", 0.7994, 0.5, 0.6651], ["O", 0.18, 0.7105, 0.4368], ["O", 0.8729, 0.7215, 0.8062], ["P", 0.3676, 0.5782, 0.5198], ["O", 0.9759, 0.2452, 0.3718], ["P", 0.2211, 0.8563, 0.2981], ["O", 0.7339, 0.6166, 0.4462], ["O", 0.4774, 0.566, 0.704], ["O", 0.1492, 0.2749, 0.593], ["Ta", 0.8991, 0.5755, 0.7865], ["O", 0.1837, 0.4252, 0.4166], ["O", 0.35, 0.9726, 0.3116], ["O", 0.1156, 0.7878, 0.3427], ["O", 0.1115, 0.4848, 0.2306], ["O", 0.5645, 0.373, 0.4855], ["Ta", 0.6, 0.2239, 0.8053], ["O", 0.1622, 0.1384, 0.6552], ["Ta", 0.4123, 0.6139, 0.6436], ["P", 0.7809, 0.7402, 0.411], ["P", 0.0761, 0.2484, 0.7946], ["O", 0.2197, 0.3493, 0.8178], ["O", 0.3817, 0.2365, 0.4307], ["O", 0.6104, 0.3929, 0.3927], ["Ta", 0.2154, 0.0967, 0.459], ["O", 0.932, 0.9267, 0.2482], ["O", 0.4214, 0.6542, 0.2412], ["Ta", 0.4323, 0.1551, 0.6845], ["O", 0.0019, 0.2591, 0.465], ["P", 0.0647, 0.8709, 0.3724], ["O", 0.6581, 0.786, 0.2619], ["O", 0.9174, 0.1118, 0.5462], ["O", 0.1157, 0.2482, 0.7395], ["O", 0.1805, 0.9785, 0.4], ["Ta", 0.9502, 0.9118, 0.8217], ["O", 0.889, 0.9433, 0.7551], ["O", 0.7667, 0.0429, 0.7093], ["O", 0.4296, 0.8889, 0.4546], ["O", 0.0982, 0.9686, 0.5712], ["O", 0.0952, 0.7603, 0.5381], ["O", 0.6031, 0.6788, 0.6243], ["O", 0.5737, 0.1899, 0.4429], ["O", 0.2396, 0.4577, 0.6624], ["O", 0.7605, 0.393, 0.8072], ["O", 0.6625, 0.505, 0.7129], ["P", 0.3888, 0.4264, 0.3148], ["O", 0.4942, 0.457, 0.7758], ["O", 0.2725, 0.4237, 0.2862], ["O", 0.38, 0.6008, 0.5739], ["Ta", 0.7386, 0.9848, 0.5616], ["O", 0.4035, 0.7522, 0.6619], ["P", 0.2838, 0.5381, 0.384], ["O", 0.8816, 0.7791, 0.5342], ["O", 0.6404, 0.8604, 0.7668], ["O", 0.6465, 0.0323, 0.5167], ["O", 0.3861, 0.4947, 0.366], ["Ta", 0.3874, 0.346, 0.8263], ["O", 0.6539, 0.5541, 0.5506], ["P", 0.5159, 0.4637, 0.7196], ["O", 0.6683, 0.006, 0.6187], ["P", 0.0543, 0.9734, 0.2769], ["O", 0.7836, 0.9002, 0.8446], ["O", 0.009, 0.908, 0.8837], ["O", 0.5824, 0.5804, 0.2057], ["O", 0.1581, 0.1237, 0.2734], ["P", 0.5402, 0.3125, 0.4343], ["O", 0.2956, 0.0291, 0.7265], ["O", 0.465, 0.7807, 0.8433], ["O", 0.3485, 0.1049, 0.6251], ["O", 0.6533, 0.0098, 0.8951], ["O", 0.3989, 0.3042, 0.5714], ["O", 0.0433, 0.1121, 0.8182], ["Ta", 0.2418, 0.5753, 0.2699], ["O", 0.5233, 0.545, 0.2933], ["Ta", 0.7497, 0.1622, 0.6616], ["O", 0.783, 0.8404, 0.4486], ["O", 0.7802, 0.331, 0.6876], ["O", 0.8234, 0.896, 0.6119], ["O", 0.1313, 0.9302, 0.7942], ["O", 0.79, 0.2508, 0.5975], ["O", 0.4902, 0.5961, 0.4933], ["P", 0.0582, 0.2633, 0.4139], ["P", 0.5517, 0.6403, 0.2468], ["P", 0.2759, 0.0344, 0.7827], ["O", 0.5419, 0.177, 0.546], ["O", 0.9208, 0.5849, 0.7186], ["O", 0.5256, 0.9784, 0.2322], ["Ta", 0.5837, 0.363, 0.5565], ["O", 0.7209, 0.7266, 0.3639], ["O", 0.1281, 0.1789, 0.4183], ["O", 0.1297, 0.8905, 0.2635], ["O", 0.2908, 0.1763, 0.7915], ["Ta", 0.121, 0.2739, 0.6714], ["O", 0.328, 0.0439, 0.4929], ["O", 0.6393, 0.3872, 0.6247], ["O", 0.9486, 0.2339, 0.6595], ["O", 0.9431, 0.7762, 0.4022], ["O", 0.4219, 0.3266, 0.6949], ["Ta", 0.2264, 0.1498, 0.5889], ["O", 0.8187, 0.6834, 0.6444], ["Ta", 0.0732, 0.2798, 0.5303], ["P", 0.8745, 0.3923, 0.5742], ["O", 0.5575, 0.1024, 0.6743], ["O", 0.2208, 0.7372, 0.2736], ["O", 0.0669, 0.9289, 0.4836], ["O", 0.3251, 0.6833, 0.502], ["Ta", 0.6379, 0.9314, 0.8348], ["O", 0.9722, 0.2861, 0.8001], ["O", 0.052, 0.6115, 0.811], ["O", 0.3758, 0.293, 0.3192], ["O", 0.6537, 0.0908, 0.8065], ["Ta", 0.7043, 0.6917, 0.5057], ["O", 0.7861, 0.4098, 0.5385], ["H", 0.4889, 0.9964, 0.2608], ["H", 0.577, 0.9385, 0.2438], ["H", 0.2431, 0.1765, 0.2937], ["H", 0.7559, 0.818, 0.2594], ["H", 0.6726, 0.0106, 0.929], ["H", 0.3779, 0.7602, 0.831], ["H", 0.0523, 0.9367, 0.9144], ["H", 0.3595, 0.4786, 0.8953]]}, "structure_after_r2scan": {"lattice_angstrom": [[11.424, 0.0, 0.0], [-5.712, 9.894, 0.0], [0.0, 0.0, 27.846]], "sites_fractional": [["W", 0.1716, 0.6521, 0.0588], ["Se", 0.8375, 0.3173, 0.9994], ["Se", 0.8391, 0.3193, 0.1199], ["W", 0.3386, 0.9844, 0.0595], ["Se", 0.0043, 0.6515, 0.9991], ["Se", 0.0049, 0.6507, 0.1193], ["W", 0.1714, 0.1522, 0.0595], ["Se", 0.838, 0.8183, 0.9996], ["Se", 0.837, 0.8158, 0.1201], ["W", 0.3382, 0.4844, 0.0584], ["Se", 0.0043, 0.1506, 0.9996], ["Se", 0.0059, 0.1524, 0.1201], ["W", 0.502, 0.8166, 0.0593], ["Se", 0.1703, 0.484, 0.9989], ["Se", 0.1725, 0.4851, 0.1184], ["W", 0.5046, 0.3175, 0.0591], ["Se", 0.1708, 0.9846, 0.9999], ["Se", 0.1712, 0.9846, 0.1193], ["W", 0.671, 0.6513, 0.0592], ["Se", 0.3378, 0.3168, 0.999], ["Se", 0.3388, 0.3193, 0.1192], ["W", 0.8404, 0.9843, 0.0604], ["Se", 0.5048, 0.652, 0.9987], ["Se", 0.5031, 0.651, 0.1183], ["W", 0.6717, 0.1533, 0.0603], ["Se", 0.3379, 0.8186, 0.9988], ["Se", 0.3368, 0.8172, 0.1197], ["W", 0.8384, 0.4844, 0.0591], ["Se", 0.5055, 0.151, 0.9995], ["Se", 0.5039, 0.1516, 0.1199], ["W", 0.0035, 0.8169, 0.0596], ["Se", 0.6713, 0.4845, 0.9991], ["Se", 0.6717, 0.4845, 0.1189], ["W", 0.004, 0.3172, 0.0594], ["Se", 0.673, 0.9852, 0.0025], ["Se", 0.6706, 0.9836, 0.1197], ["O", 0.1794, 0.1868, 0.5157], ["O", 0.3924, 0.0414, 0.8081], ["P", 0.7629, 0.9209, 0.7335], ["O", 0.0239, 0.9509, 0.3343], ["Ta", 0.503, 0.0656, 0.4935], ["O", 0.5506, 0.2446, 0.7465], ["O", 0.3701, 0.6665, 0.4158], ["O", 0.5008, 0.2838, 0.8495], ["O", 0.7301, 0.8105, 0.6944], ["O", 0.4331, 0.4698, 0.8822], ["P", 0.0434, 0.8552, 0.5325], ["O", 0.222, 0.5827, 0.342], ["O", 0.0025, 0.3998, 0.5543], ["O", 0.6669, 0.8159, 0.5365], ["P", 0.3162, 0.7448, 0.4521], ["P", 0.7529, 0.7718, 0.6415], ["O", 0.9203, 0.5046, 0.6164], ["O", 0.2454, 0.4478, 0.5096], ["Ta", 0.8016, 0.5034, 0.6678], ["O", 0.1781, 0.7059, 0.4398], ["O", 0.8748, 0.7272, 0.8071], ["P", 0.3718, 0.5821, 0.5206], ["O", 0.967, 0.2381, 0.3739], ["P", 0.2086, 0.8568, 0.2948], ["O", 0.741, 0.6215, 0.4468], ["O", 0.482, 0.5753, 0.7057], ["O", 0.1528, 0.2817, 0.5937], ["Ta", 0.8954, 0.577, 0.7891], ["O", 0.1753, 0.4304, 0.4149], ["O", 0.3319, 0.9827, 0.3054], ["O", 0.1137, 0.7921, 0.343], ["O", 0.1043, 0.4867, 0.2293], ["O", 0.5725, 0.381, 0.4871], ["Ta", 0.5953, 0.2246, 0.8067], ["O", 0.1631, 0.1435, 0.6558], ["Ta", 0.4158, 0.62, 0.6448], ["P", 0.7836, 0.745, 0.4117], ["P", 0.0789, 0.2542, 0.7967], ["O", 0.2203, 0.3545, 0.8205], ["O", 0.3844, 0.2447, 0.4339], ["O", 0.6116, 0.3952, 0.3941], ["Ta", 0.2157, 0.1026, 0.4591], ["O", 0.9092, 0.9223, 0.253], ["O", 0.4106, 0.64, 0.2364], ["Ta", 0.4392, 0.1663, 0.6847], ["O", 0.0043, 0.2646, 0.4665], ["P", 0.0675, 0.8787, 0.3723], ["O", 0.6389, 0.7805, 0.2663], ["O", 0.9169, 0.1189, 0.5472], ["O", 0.1188, 0.2559, 0.7413], ["O", 0.1837, 0.9839, 0.4011], ["Ta", 0.9546, 0.9177, 0.8234], ["O", 0.8952, 0.9486, 0.7553], ["O", 0.7703, 0.0469, 0.7108], ["O", 0.4266, 0.8931, 0.4529], ["O", 0.0984, 0.973, 0.5722], ["O", 0.106, 0.7718, 0.5381], ["O", 0.6066, 0.6833, 0.6251], ["O", 0.5728, 0.192, 0.4447], ["O", 0.2433, 0.4638, 0.6635], ["O", 0.7558, 0.3962, 0.8092], ["O", 0.6649, 0.5108, 0.7145], ["P", 0.3743, 0.4212, 0.3139], ["O", 0.4966, 0.4637, 0.7772], ["O", 0.2568, 0.4209, 0.2872], ["O", 0.3832, 0.6007, 0.5748], ["Ta", 0.74, 0.9871, 0.5626], ["O", 0.4088, 0.7604, 0.6612], ["P", 0.2808, 0.5423, 0.3827], ["O", 0.8856, 0.7773, 0.5351], ["O", 0.6454, 0.8644, 0.7682], ["O", 0.6376, 0.0268, 0.5197], ["O", 0.3786, 0.4926, 0.3657], ["Ta", 0.3918, 0.3575, 0.8292], ["O", 0.6563, 0.557, 0.5535], ["P", 0.5183, 0.4713, 0.7215], ["O", 0.6715, 0.007, 0.6205], ["P", 0.0391, 0.9688, 0.2763], ["O", 0.7901, 0.9093, 0.8459], ["O", 0.0161, 0.914, 0.8843], ["O", 0.5961, 0.5893, 0.2068], ["O", 0.1467, 0.1165, 0.2677], ["P", 0.5431, 0.3174, 0.4364], ["O", 0.2997, 0.0414, 0.7262], ["O", 0.4758, 0.7842, 0.8464], ["O", 0.3501, 0.1117, 0.626], ["O", 0.6598, 0.0267, 0.8944], ["O", 0.4004, 0.308, 0.5713], ["O", 0.0463, 0.1173, 0.8193], ["Ta", 0.2369, 0.5778, 0.2672], ["O", 0.5091, 0.5354, 0.2916], ["Ta", 0.7511, 0.1633, 0.6633], ["O", 0.7816, 0.8424, 0.4496], ["O", 0.7828, 0.3342, 0.6887], ["O", 0.8283, 0.8996, 0.6127], ["O", 0.1347, 0.9402, 0.7938], ["O", 0.7919, 0.2532, 0.5992], ["O", 0.4943, 0.5963, 0.4947], ["P", 0.0565, 0.2676, 0.4146], ["P", 0.5455, 0.6371, 0.2457], ["P", 0.2783, 0.0474, 0.7823], ["O", 0.5434, 0.1812, 0.5464], ["O", 0.9206, 0.5858, 0.7207], ["O", 0.5046, 0.9529, 0.2303], ["Ta", 0.5862, 0.3661, 0.5587], ["O", 0.7214, 0.7276, 0.3648], ["O", 0.1322, 0.1881, 0.4194], ["O", 0.102, 0.8753, 0.2625], ["O", 0.2945, 0.1888, 0.7914], ["Ta", 0.1244, 0.2799, 0.6733], ["O", 0.3274, 0.0489, 0.4946], ["O", 0.6362, 0.3853, 0.6274], ["O", 0.9517, 0.2382, 0.6608], ["O", 0.9464, 0.7866, 0.4032], ["O", 0.4238, 0.3354, 0.696], ["Ta", 0.2279, 0.1545, 0.5898], ["O", 0.8213, 0.6865, 0.6456], ["Ta", 0.0761, 0.2853, 0.5313], ["P", 0.8764, 0.395, 0.5765], ["O", 0.5602, 0.1074, 0.6745], ["O", 0.2134, 0.739, 0.2723], ["O", 0.0669, 0.936, 0.4848], ["O", 0.3398, 0.6948, 0.5031], ["Ta", 0.6428, 0.9391, 0.8362], ["O", 0.9731, 0.2898, 0.8017], ["O", 0.0462, 0.6101, 0.814], ["O", 0.3589, 0.2872, 0.3198], ["O", 0.6515, 0.0932, 0.8055], ["Ta", 0.7071, 0.6907, 0.5064], ["O", 0.7874, 0.4127, 0.5409], ["H", 0.4871, 0.0008, 0.2553], ["H", 0.5776, 0.9424, 0.2429], ["H", 0.2282, 0.1678, 0.289], ["H", 0.7379, 0.8193, 0.2635], ["H", 0.674, 0.0208, 0.9286], ["H", 0.3827, 0.7612, 0.843], ["H", 0.0495, 0.9353, 0.9168], ["H", 0.403, 0.5055, 0.9077]]}, "definitions": "The barrier for holes is the channel's valence edge less the insulator's, and that for electrons is the insulator's conduction edge less the channel's. By our own rule, the glass's valence edge passes over one filled level for every 20 anions, which in oxides usually puts it 0.2 to 0.7 eV under the highest, and with nitrogen can put it further. Its conduction edge passes over up to as many empty levels that are spread over fewer than ten atoms.", "run_times": ["r²SCAN and HSE06 on the channel in our DFT code, 2 runs (3 to 12 atoms): 24 to 45 s each on 16 vCPUs (AMD EPYC, Intel Xeon).", "melt, quench and vibrations of the glass with PET-MAD, 6 runs (105 atoms): 805 to 1,474 s each on 4 vCPUs (AMD EPYC, Intel Xeon).", "r²SCAN relaxation of the glass in our DFT code, 6 runs (105 atoms): 225 to 546 s each on 16 vCPUs (AMD EPYC, Intel Xeon).", "levels of the glass in our DFT code, once with HSE06 and twice with dielectric-dependent PBE0, 6 runs (105 atoms): 241 to 330 s each on 16 vCPUs (AMD EPYC).", "melt and quench of the film with PET-MAD, 16 runs (138 atoms): 1,509 to 2,746 s each on 4 vCPUs (AMD EPYC).", "relaxation of the sheet on the film with PET-MAD and D3, 16 runs (174 atoms): 357 to 805 s each on 4 vCPUs (AMD EPYC, Intel Xeon).", "r²SCAN+rVV10 relaxation of the stack in our DFT code, 16 runs (174 atoms): 94 to 498 s each on 16 vCPUs (AMD EPYC, Intel Xeon)."]}